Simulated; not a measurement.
{"formula": "SiP2O7", "space_group": "Pa-3", "property": "effective masses", "method": {"name": "r²SCAN without spin–orbit coupling or phonons, as the bare bands' conductivity masses, averaged over each edge's carriers at 300 K", "program": "The DFT code and BoltzTraP2 26.3.1", "known_error": "We have no test on bands as narrow as its holes', whose masses depend strongly on the functional, and whose real carriers often hop as small polarons, while in our tests the electrons' masses of 12 semiconductors were 8% off HSE06's."}, "notes": ["The distance to the next band is the least at one k-point, among the states within 0.1 eV of the edge.", "The remaining notes are on the crystal's structure and ground state.", "A real form can lie above another if it is made at high pressure or temperature. DFT can also misrank two forms, as r²SCAN puts rutile above anatase, and hcp Co above bcc.", "The gap in r²SCAN is typically 20 to 30% too narrow, by our tests."], "values": {"electron_mass_mₑ": 0.53, "electron_density_of_states_mass_mₑ": 0.52, "effective_density_of_conduction_states_at_300_K_per_cm3": 9.3e+18, "conduction_bottom_at": "Γ", "distance_to_the_next_conduction_band_eV": 1.25, "hole_mass_mₑ": 3.8, "hole_density_of_states_mass_mₑ": 8.5, "effective_density_of_valence_states_at_300_K_per_cm3": 6.2e+20, "valence_top_at": "Γ", "distance_to_the_next_valence_band_eV": 0.0}, "structure": {"cell": {"a": 7.66}, "sites": [["Si", "4a", 0, 0, 0], ["P", "8c", 0.3805, 0.3805, 0.3805], ["O", "4b", 0.5, 0.5, 0.5], ["O", "24d", 0.0612, 0.6943, 0.3971]], "relaxed_in": "r²SCAN", "starting_structure": "a calculated one from the Materials Project"}, "ground_state": {"method": "r²SCAN", "program": "dft", "energy_above_hull_meV_per_atom": 39, "magnetic_order": "none"}, "notes_on_the_results": {"notes": ["Three bands meet at the valence top, to within 5 meV.", "The remaining notes are on the crystal's structure and ground state.", "The crystal lies 39 meV per atom above another structure of this formula, a measured one (COD 8103663) in space group P2_1/c."]}, "run_times": {"this_property": ["r²SCAN single point with band energies, 5 runs (40 atoms, 3×3×3 k-mesh): from 10 s (bands at 15 k-points) to 78 s (bands at 320 k-points) on 16 vCPUs (Intel Xeon), summing to 3.5 min.", "BoltzTraP2, band interpolation and Boltzmann transport (40 atoms, 9 bands, 189 irreducible k-points): 3 s on 4 vCPUs (AMD EPYC).", "Together these used 57 vCPU-minutes."]}}